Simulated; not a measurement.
{"formula": "Tl9GdTe6", "space_group": "I4/m", "property": "Mössbauer parameters", "of": {"nucleus": "155Gd"}, "method": {"name": "r²SCAN+rVV10", "program": "dft", "known_error": "In our tests its isomer shifts missed 17 measured ones by 0.02 mm/s on average, of a range of 0.7."}, "notes": ["The parameters are for atoms at rest. Velocities are for the γ ray of 86.5 keV. The coupling is eQVzz, for the ground level's tabulated quadrupole moment Q of +1270 mb (Stone, IAEA, INDC(NDS)-0833, 2021).", "The isomer shift is against a source in SmPd₃, from the density at the nucleus by a straight line that is fitted to the measured shifts of 17 sites. Thirteen of those sites are in closely related silicides, and none is in an oxide. In our tests on three metals, Vzz was 0.4 to 1.6 times the measured one.", "Spin–orbit coupling is left out, which can move the gradients at and beside Tl, Gd and Te. In our tests it moved some heavy elements' by next to nothing, and Bi's in Bi₂Se₃ by over half.", "The gradients are those of the magnetic state, whose order, uneven filling of the orbitals or slight distortion can give a site a gradient or an asymmetry that the structure's symmetry forbids.", "The remaining notes are on the crystal's structure and ground state.", "Without spin–orbit coupling, a narrow gap in r²SCAN+rVV10 of a compound of Sb, Te, Hg or Tl can be too wide as well as too narrow.", "With spin–orbit coupling a gap in r²SCAN+rVV10 is usually too narrow, so it needn't be nearer the real one than the gap without.", "r²SCAN+rVV10 can choose the wrong magnetic order, or give one to a crystal that really has none."], "caution": "The crystal's structure or ground state is in some doubt; see the notes after the results.", "structure": {"cell": {"a": 8.886, "c": 13.161}, "sites": [["Tl", "2a", 0, 0, 0], ["Tl", "16i", 0.1392, 0.3456, 0.1602], ["Gd", "2b", 0, 0, 0.5], ["Te", "4e", 0, 0, 0.264], ["Te", "8h", 0.1762, 0.6502, 0]], "relaxed_in": "r²SCAN+rVV10", "starting_structure": "a calculated one from the Materials Project"}, "values": {"sites": {"Gd": {"isomer_shift_mm_per_s": 0.52, "quadrupole_coupling_mm_per_s": -2.68, "Vzz_1e21_V_per_m2": -6.09, "asymmetry": 0, "Vzz_axis": "along c (towards a neighbouring Te)"}}}, "ground_state": {"method": "r²SCAN+rVV10", "program": "dft", "energy_above_hull_meV_per_atom": 0, "magnetic_order": "ferromagnetic", "kind_of_order_is_decided_in_this_method": false}, "notes_on_the_results": {"notes": ["No hyperfine field is given, since in our tests at Eu and Gd its contact part was 3 to 8 times the whole measured field.", "The remaining notes are on the crystal's structure and ground state.", "The magnetic order is undecided, since the lowest states are too close to rank with confidence. The spins lie 8.9 Å or more apart and hardly couple, so they would be paramagnetic at all but the lowest temperatures."]}, "run_times": {"this_property": ["r²SCAN+rVV10 single point with electric field gradients (16 atoms, 128 k-points, spin-polarised): 88 s on 16 vCPUs (AMD EPYC)."]}}